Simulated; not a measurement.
{"film": "amorphous In–Ga–Zn oxide (In:Ga:Zn = 5:1:6)", "defect": "one H in an oxygen vacancy", "method": "Plane-wave PAW DFT in VASP 6.6.1, with the potentials In_d, Ga_d_GW, Zn, O and H, at 450 eV, in a periodic amorphous cell of about 72 metal atoms, made self-consistent at the one k-point (¼, ¼, ¼). Each run begins with a rough one in PBEsol, which in a charged cell gives a BRMIX warning, as it starts from neutral atoms. Every run is a single point at a structure that r²SCAN relaxed in our DFT code, in a cell that a learned potential had quenched. A defect's structure is a minimum from a search about one site. It needn't be the lowest there, nor its charge the stable one. The cell has one defect for about 100 O, and a uniform background cancels any charge. Its O are matched to the perfect film's by the least movement, which also names any vacant site, and a distance from the defect is from the nearest of that site and its H. r²SCAN and LAK are meta-GGAs, and HSE06 is a screened hybrid. A quadrupole coupling, as NMR sees it, is C_Q = eQV_zz/h, where V_zz is the largest principal value in size of the electric field gradient at the nucleus, with the atoms at rest and no spin. η is that tensor's asymmetry, from 0 to 1, and near 1 the sign of C_Q means little. Q is 2.85783 for ²H, −25.58 for ¹⁷O, 772 for ¹¹⁵In, 107 for ⁷¹Ga and 122 for ⁶⁷Zn, in mb (Pyykkö, Mol. Phys. 116, 1328, 2018), the last good to 8%. The cores are frozen, so their polarisation is left out. The atoms described are any H, any hydroxyl's O, the nearest metal to any H on metal and, where electrons are trapped, the nearby metal or pair of metals whose spheres gain most s electrons in r²SCAN. Beside an H, those must also match the metals that hold the electrons in our DFT code. If that leaves no O or no metal, the most changed one is added, which is that within 4 Å whose 1s level the defect moves most, up or down. In, Ga and Zn count as bonded to O within 2.65, 2.35 and 2.5 Å, and to H within 2.45, 2.2 and 2.25, and H to O within 1.3.", "film's_making": "The film is modelled by 7 cubic, periodic and stoichiometric cells of 162 atoms, with no surface and no hydrogen of their own. A learned potential cooled each from a melt, at 10 K/ps from 1,900 to 700 K, at no pressure. 1 more of this film's cells was dropped for beginning to crystallise. r²SCAN relaxed the cells to zero pressure, though a cube keeps a shear stress of about 1 GPa, and aged them: it put a vacancy (neutral, and +2) or a proton at each O, or a hydride beside each metal atom, relaxed, undid that and relaxed again, and kept any form that was over 0.04 eV lower with no O–O or metal–metal bond. A wider search can still find lower ones. A sputtered or ALD film isn't made so, and its structure may differ.", "known_errors": "Against PySCF's r²SCAN with all electrons in 11 small molecules, the gradients at In, Ga and Zn were on average 10 to 12% too small with the usual potentials, and 2 to 4% with semicore ones, which free the next s and p shells. With either they were about 4% too small at O, and 3% too large at H. In four cells of amorphous InGaZnO₄, semicore potentials raised In's by 10%, Ga's by 9% and Zn's by 4%. No value here is corrected for that. In five defects' cells with the usual potentials, a cutoff of 600 eV or four k-points moved an element's in r²SCAN by under 1% on average. No larger cell was tried, and no second code has repeated a film.", "lab_check": "Against seven measured couplings of Zn, Ga and O in crystalline oxides and hydroxides, r²SCAN's median miss was 20%, which misses our bar of 15%, LAK's 20% and HSE06's 18%. r²SCAN's were 20 to 26% too small at three Ga, 43% at the one Zn, and up to 17% too large at three O. With semicore potentials, which we tried afterwards, its median miss was 18%. We found none at In or H, or in a film.", "series": "Quadrupole couplings: single H atoms in oxygen vacancies in amorphous In–Ga–Zn oxide (In:Ga:Zn = 5:1:6)", "cell": {"name": "cell 3, site 97", "atoms_with_no_defect": "In30 Ga6 Zn36 O90", "side_Å": 12.78, "film's_density_g/cm³": 6.14}, "charge": "+1", "hydrogen_is": "H on metal", "metals_about_the_vacant_site_in_the_perfect_film": "In4", "atoms_within_4_Å_of_the_defect_or_described_below,_by_their_numbers_in_this_cell,_xyz_in_Å": "the vacant site: -0.01 -0.11 -0.22; H 161: 0.00 0.00 0.00; In 15: 1.47 0.42 0.77; In 25: -1.90 -0.36 1.16; O 123: -2.06 -0.57 -1.04; In 11: -0.36 -2.21 -1.01; In 17: -0.73 0.96 -2.13; O 97: 0.43 -0.92 -2.47; O 107: -0.94 -2.19 1.04; O 80: 0.43 2.42 -1.22; O 152: -1.94 1.70 1.45; O 103: -0.19 -0.03 2.97; O 88: 2.20 -1.13 1.99; O 151: 2.98 1.29 -0.34; O 91: 2.08 1.65 2.33; Zn 70: -0.61 1.99 2.95; O 142: 3.34 -1.46 -0.68; In 1: 0.62 -2.18 2.88; Zn 49: -1.95 3.14 0.19; O 94: -2.44 2.48 -1.63; O 111: 1.25 -3.72 -0.83; Zn 55: 2.29 3.03 -1.05; Zn 37: 2.06 -1.05 -3.49", "nuclei": [{"nucleus": "²H of atom 161", "is": "an H on metal", "neighbours_(and_how_many_O_each_metal_has)": "In at 1.71 Å (3 O), In at 2.25 Å (5 O), In at 2.45 Å (5 O); nearest O at 2.37 and 2.60 Å", "C_Q_MHz": {"r²SCAN": 0.064, "LAK": 0.066, "HSE06": 0.064}, "η": {"r²SCAN": 0.16, "LAK": 0.16, "HSE06": 0.15}}, {"nucleus": "¹⁷O of atom 123", "is": "the most changed O within 4 Å", "neighbours_(and_how_many_O_each_metal_has)": "In at 2.20 Å (5 O), In at 2.21 Å (5 O), In at 2.30 Å (5 O), In at 2.37 Å (5 O)", "from_the_defect_Å": 2.26, "in_the_perfect_film": "In at 2.09 Å (5 O), In at 2.19 Å (6 O), In at 2.37 Å (6 O), In at 2.45 Å (6 O)", "moved_from_there_Å": 0.25, "in_the_perfect_film_in_r²SCAN": {"C_Q_MHz": -2.49, "η": 0.86}, "C_Q_MHz": {"r²SCAN": 2.21, "LAK": 2.09, "HSE06": 2.31}, "η": {"r²SCAN": 0.59, "LAK": 0.53, "HSE06": 0.62}}, {"nucleus": "¹¹⁵In of atom 15", "is": "the nearest metal to an H on metal", "neighbours": "O at 2.07, 2.08 and 2.10 Å; H at 1.71 Å; nearest metal In at 3.15 Å", "from_the_defect_Å": 1.71, "in_the_perfect_film": "O at 1.99, 2.06, 2.07 and 2.09 Å; nearest metal In at 3.11 Å", "moved_from_there_Å": 0.26, "in_the_perfect_film_in_r²SCAN": {"C_Q_MHz": 327, "η": 0.56}, "C_Q_MHz": {"r²SCAN": -368, "LAK": -361, "HSE06": -383}, "η": {"r²SCAN": 0.8, "LAK": 0.81, "HSE06": 0.8}}], "other_atoms_within_4_Å": {"columns": "the atom (and its neighbours), its distance from the defect in Å, C_Q in MHz in the perfect film in r²SCAN, the same here in r²SCAN, LAK and HSE06, and η here in r²SCAN", "rows": ["In 25 (5 O and 1 H, was 6 O) 2.25 -315 -351 -349 -371 0.88", "In 11 (5 O, was 6 O) 2.27 229 180 178 192 0.42", "In 17 (5 O and 1 H, was 6 O) 2.30 267 -264 -262 -281 0.53", "O 97 (In2Zn, was In2Zn2) 2.43 2.50 4.78 4.44 5.03 0.22", "O 107 (In4) 2.60 2.24 2.85 2.58 3.06 0.67", "O 80 (InZn2) 2.74 -5.09 -5.43 -5.10 -5.71 0.47", "O 152 (InZn3) 2.96 -2.23 -2.51 -2.37 -2.66 0.08", "O 103 (In4Zn) 2.97 1.16 1.16 1.13 1.18 0.43", "O 88 (In4) 3.17 -1.69 -1.55 -1.39 -1.66 0.99", "O 151 (In2GaZn) 3.27 2.54 2.49 2.35 2.59 0.91", "O 91 (In3) 3.54 2.84 3.19 2.98 3.34 0.39", "Zn 70 (4 O) 3.61 -19.6 -20.9 -21.2 -21.9 0.51", "O 142 (In2Ga) 3.64 2.79 3.74 3.44 3.94 0.34", "In 1 (6 O) 3.66 249 241 239 252 0.99", "Zn 49 (4 O) 3.70 17.1 16.5 17.0 17.0 0.73", "O 94 (InZn3) 3.82 -2.00 -2.18 -2.10 -2.20 0.81", "O 111 (In3Zn) 3.88 0.66 -0.55 -0.53 -0.60 0.86", "Zn 55 (4 O) 3.93 14.6 13.8 14.1 14.2 0.64", "Zn 37 (4 O) 3.99 -17.2 -14.4 -14.7 -15.2 0.62"]}, "run_times": ["r²SCAN ground state, with core levels and field gradients, in VASP, 2 runs (162 atoms): 588 to 756 s each on 16 vCPUs (AMD EPYC).", "LAK ground state, with core levels and field gradients, in VASP (162 atoms): 895 s on 16 vCPUs (Intel Xeon).", "HSE06 ground state, with core levels and field gradients, in VASP (162 atoms): 2,916 s on 16 vCPUs (Intel Xeon)."]}